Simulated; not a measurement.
{"formula": "UGeTe4", "space_group": "Cmc2_1", "property": "refractive index and optical absorption", "method": {"name": "r²SCAN+rVV10 by independent particles, moved to HSE06's gap, without excitons, local fields, phonons or spin–orbit coupling", "program": "dft", "known_error": "In our test on PbTe, whose gap spin–orbit coupling nearly closes, this method falsely made it a solar cell of 28% efficiency."}, "notes": ["Spin–orbit coupling, which is left out, splits a partly filled f shell, and may change the gap and this spectrum markedly.", "The onsets share the error of HSE06's gap. We have no test on such magnets, and in our tests on four magnetic dioxides of actinides HSE06 missed the measured gap by 0.3 eV on average.", "The remaining notes are on the crystal's structure and ground state.", "A partly filled 5f shell has several states in r²SCAN, and a calculation can end in one that is up to 0.1 eV per atom above the lowest, with another gap and another ranking of the magnetic orders.", "The ground state's moments on uranium are the spins alone, without the orbital moments that spin–orbit coupling brings. The real moments on uranium, and their order, may be quite different, or they may vanish.", "With moments on an open 5f shell, the gap in r²SCAN+rVV10 was typically one to two thirds of HSE06's in our tests, both without spin–orbit coupling, which may narrow them.", "With spin–orbit coupling a gap in r²SCAN+rVV10 is usually too narrow, so it needn't be nearer the real one than the gap without.", "r²SCAN+rVV10 can choose the wrong magnetic order, or give one to a crystal that really has none."], "caution": "Some of these results are doubtful; see the notes after them.", "structure": {"cell": {"a": 4.145, "b": 16.379, "c": 11.432}, "sites": [["U", "4a", 0, 0.1556, 0], ["Ge", "4a", 0, 0.2749, 0.2147], ["Te", "4a", 0, 0.1168, 0.733], ["Te", "4a", 0, 0.2112, 0.4317], ["Te", "4a", 0, 0.4029, 0.6894], ["Te", "4a", 0, 0.486, 0.4799]], "relaxed_in": "r²SCAN+rVV10", "starting_structure": "a calculated one from the Alexandria database"}, "values": {"refractive_index_at_long_wavelengths": 3.37, "electronic_permittivity": 11.4, "refractive_index_at_589_nm": 4.07, "refractive_index_at_589_nm_by_polarisation": {"along a": 3.89, "along b": 3.69, "along c": 4.57}, "birefringence_at_long_wavelengths": 0.374, "birefringence_at_589_nm": 0.885, "abbe_number": null, "onset_of_direct_absorption_at_1_per_μm_eV": 1.31, "onset_above_band_gap_eV": 0.03, "onset_of_direct_absorption_at_10_per_μm_eV": 1.84, "direct_absorption_at_589_nm_per_μm": 16, "efficiency_of_an_ideal_solar_cell_0.5_μm_thick_by_direct_absorption_percent": 31.4}, "ground_state": {"method": "r²SCAN+rVV10", "program": "dft", "energy_above_hull_meV_per_atom": 31, "magnetic_order": "antiferromagnetic"}, "notes_on_the_results": {"notes": ["Spin–orbit coupling takes much of r²SCAN+rVV10's gap, so this spectrum, which lacks it, may be far from the real one.", "Every transition is moved up by 0.53 eV, which makes the least direct gap 1.28 eV, as in HSE06. That is also its band gap.", "The transition across r²SCAN+rVV10's least direct gap is weak: its Kane energy 2|p|²/m is 0.02 eV, as a mean over polarisations (0.03 along a, 0.00 along b and 0.02 along c). Several states lie at each end, and the Kane energy is summed over those at one end. The first transition at that point whose mean Kane energy is 1 eV or more lies 1.65 eV higher.", "Some polarisation reaches 1 per μm at 1.29 eV, and at 1.44 eV all of them do, a spread of 0.15 eV. By axis, it is first reached at 1.29 eV along a, 1.44 eV along b and 1.30 eV along c. In between, the strongest absorption falls back to 1.8 per μm, at 1.38 eV.", "Up to 8 eV, the mean ε₂, smoothed by 0.1 eV, has a peak of 14 at 4.0 eV.", "Light of 589 nm lies above the direct gap, so the index there is the real part of a complex one, which we haven't tested and which can change fast with the wavelength. The mean index rises by 0.1418 from 656 to 486 nm, for an Abbe number of 21.7, which doesn't count, since the crystal absorbs at or near those wavelengths.", "Sunlight (AM1.5G) offers 36.4 mA/cm² above the band gap of 1.28 eV, of which a film 500 nm thick on a mirror, with no reflection at its front, absorbs 34.8. With only the radiative loss of a perfect absorber with that gap, a film's efficiency would be 31.4%.", "In a magnet one shift for all transitions is crude, and those within an ion's own shell, which colour many such crystals, are missing. Local fields would lower the index and the absorption most for light polarised perpendicular to its layers. In our tests on four layered semiconductors, that index less the one within the layers was 0.2 to 0.6 too high, so a large birefringence may be half the real one, and a small one many times too small or of the wrong sign. With uranium, spin–orbit coupling could lower the edge by anything from almost nothing to about 1.2 eV, and no value from this spectrum is corrected for that. If p, d or f levels of uranium and Te form a band edge, spin–orbit coupling mixes them, which can brighten a weak or forbidden transition, though not one that parity forbids, and can shrink the spread between polarisations. r²SCAN+rVV10 misplaces the f levels of uranium, so the transitions from or to them are unreliable."]}, "run_times": {"this_property": ["HSE06 single point with band energies, 2 runs (24 atoms, 12 k-points, bands at 7 k-points, spin-polarised): 60 to 79 min each on 32 vCPUs (Intel Xeon).", "PBEsol+U single point, with its SCF unconverged (24 atoms, 4 k-points, spin-polarised): 2.2 min on 4 vCPUs (Intel Xeon 6975P-C).", "PBEsol+U single point, 2 runs (24 atoms, 4 k-points, spin-polarised): 51 s to 11 min each on 4 vCPUs (Intel Xeon).", "PBEsol+U search for the lowest filling of the orbitals (24 atoms, 4 k-points, spin-polarised, light settings): 2.6 min on 4 vCPUs (AMD EPYC 9R45).", "r²SCAN+rVV10 single point with independent-particle optics, 2 runs (24 atoms, 60 k-points, spin-polarised): 20 min (1 k-point for the optics, 87 empty bands) and 3.1 h (182 empty bands, k·p interpolation between the k-points) on 16 vCPUs (Intel Xeon).", "Together these used 129 vCPU-hours."]}}